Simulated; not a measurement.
{"formula": "SrLaS2F", "space_group": "P4/nmm", "property": "elastic stiffness", "method": {"name": "r²SCAN, from the stresses under strains of about 1% with the atoms relaxed, at 0 K", "program": "dft", "known_error": "In our tests of r²SCAN on semiconductors and insulators without moments, the bulk modulus was typically 6% from the measured one (167 crystals), and the shear modulus 4%, mostly too high (57)."}, "notes": ["The constants are the independent ones, in Voigt's notation, with x along a and y in the plane of a and b.", "The first three moduli are a polycrystal's, as Hill's means of Reuss's and Voigt's bounds, and they give the sound speeds and the Debye temperature. The hydrostatic bulk modulus is a single crystal's, in the limit of zero pressure. The minimum conductivity is Cahill's estimate of what vibrations alone would carry in the same solid fully disordered, at high temperature, and isn't the crystal's.", "An elastically stable crystal can still have unstable vibrations."], "caution": "Some of these results are doubtful; see the notes after them.", "values": {"bulk_modulus_GPa": 58.8, "shear_modulus_GPa": 12.4, "young_modulus_GPa": 34.8, "poisson_ratio": 0.4, "elastically_stable": true, "elastic_constants_GPa": {"C11": 111, "C12": 36.4, "C13": 38.3, "C33": 84.4, "C44": 1.4, "C66": 40.3}, "density_g_per_cm3": 4.23, "hydrostatic_bulk_modulus_GPa": 58.4, "bulk_modulus_bounds_GPa": [58.4, 59.2], "shear_modulus_bounds_GPa": [3.3, 21.5], "universal_anisotropy_index": 27, "bulk_over_shear_modulus": 4.73, "young_moduli_along_x_y_z_GPa": [89.9, 89.9, 64.5], "linear_compressibilities_along_x_y_z_per_TPa": [4.84, 4.84, 7.45], "longitudinal_sound_speed_km_per_s": 4.22, "transverse_sound_speed_km_per_s": 1.71, "mean_sound_speed_km_per_s": 1.94, "debye_temperature_K": 199, "minimum_lattice_thermal_conductivity_W_per_m_K": 0.51}, "structure": {"origin_choice": 2, "cell": {"a": 4.125, "c": 14.277}, "sites": [["Sr", "2c", 0.25, 0.25, 0.0972], ["La", "2c", 0.25, 0.25, 0.6278], ["S", "2c", 0.25, 0.25, 0.4072], ["S", "2c", 0.25, 0.25, 0.8104], ["F", "2a", 0.75, 0.25, 0]], "relaxed_in": "r²SCAN", "starting_structure": "a calculated one from the Alexandria database"}, "ground_state": {"method": "r²SCAN", "program": "dft", "energy_above_hull_meV_per_atom": 122, "magnetic_order": "none"}, "notes_on_the_results": {"notes": ["The crystal is so anisotropic that its polycrystal's shear modulus, and what follows from that, is only a rough guide. The stiffness against the strain ε₄ is so near zero that a small error could make the crystal unstable.", "With so soft a strain, the shear modulus, and all that follows from that, is rough.", "The remaining notes are on the crystal's structure and ground state.", "At its size, the gap in r²SCAN is typically 20 to 40% too narrow, by our tests, and can be under half the real one."]}, "run_times": {"this_property": ["r²SCAN relaxation in a fixed cell for the elastic constants, 5 runs (10 atoms, 196 k-points): from 11 s (4 steps) to 20 s (5 steps) on 16 vCPUs, summing to 70 s.", "r²SCAN single point for the elastic constants (10 atoms, 196 k-points): 22 s on 4 vCPUs (Intel Xeon).", "Together these used 20 vCPU-minutes."]}}